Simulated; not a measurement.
{"formula": "CdMoTeO6", "space_group": "P-42_1m", "property": "Seebeck coefficient against doping and temperature", "of": {"carriers": "holes"}, "method": {"name": "Boltzmann equation at a constant relaxation time, on r²SCAN's bands with spin–orbit coupling and without rVV10", "program": "The DFT code and BoltzTraP2 26.3.1", "known_error": "In our only tests with gaps over 1 eV in r²SCAN, on three oxides and TiCoSb, whose gaps reach 2.2 eV, it fell short of all 14 measured coefficients, typically by a third. Our checks add no k-points between the lines that a note describes, so a value can occasionally be off by several times what they show, above all where many bands cross near an edge, as in a supercell."}, "notes": ["Each mass is that of one parabolic band with as many holes and the same conductivity or Seebeck coefficient.", "The values without an axis are for grains of all orientations side by side.", "While one sign of carrier conducts, the coefficient depends on how the relaxation time changes with energy, and not on its length. The second set of values has scattering in proportion to the density of states, which in doped crystals missed measurements by more, nearly always falling short, and sometimes had the wrong sign.", "Doping only moves the Fermi level in the static crystal's bands, which is crude at 10²¹ per cm³. Phonon drag and polarons are left out, and whether the crystal can be so doped or so heated isn't calculated.", "The remaining notes are on the crystal's structure and ground state.", "In a wide-gap oxide of Ti, V, Nb, Ta, Mo or W, the gap in r²SCAN+rVV10 is typically 0 to 15% below the measured edge of absorption, by our tests."], "caution": "Some of these results are doubtful; see the notes after them.", "structure": {"cell": {"a": 5.261, "c": 8.991}, "sites": [["Cd", "2a", 0, 0, 0], ["Mo", "2c", 0, 0.5, 0.3155], ["Te", "2c", 0, 0.5, 0.7383], ["O", "4e", 0.1821, 0.6821, 0.4321], ["O", "4e", 0.2823, 0.7823, 0.7869], ["O", "4e", 0.306, 0.806, 0.1258]], "relaxed_in": "r²SCAN+rVV10", "starting_structure": "a measured one from the Crystallography Open Database"}, "values": {"net_doping_per_cm3": [1e+18, 1e+19, 1e+20, 1e+21], "seebeck_coefficient_microvolt_per_K": {"300 K": [784, 585, 387, 189], "600 K": [825, 626, 428, 228], "900 K": [842, 644, 445, 244]}, "seebeck_coefficient_with_scattering_by_density_of_states_microvolt_per_K": {"300 K": [771, 572, 374, 179], "600 K": [830, 631, 433, 235], "900 K": [858, 659, 461, 262]}, "seebeck_coefficient_by_axis_microvolt_per_K": {"a": {"300 K": [815, 617, 419, 225], "600 K": [864, 666, 467, 267], "900 K": [877, 678, 480, 279]}, "c": {"300 K": [773, 574, 376, 175], "600 K": [804, 606, 407, 205], "900 K": [818, 620, 421, 218]}}, "conductivity_over_relaxation_time_1e18_per_ohm_m_s": {"300 K": [0.0069, 0.069, 0.68, 6.5], "600 K": [0.0051, 0.051, 0.51, 4.9], "900 K": [0.004, 0.04, 0.4, 3.8]}, "conductivity_over_relaxation_time_by_axis_1e18_per_ohm_m_s": {"a": {"300 K": [0.0026, 0.026, 0.26, 2.6], "600 K": [0.0026, 0.026, 0.26, 2.6], "900 K": [0.0025, 0.025, 0.25, 2.5]}, "c": {"300 K": [0.015, 0.15, 1.5, 14], "600 K": [0.01, 0.1, 1.0, 9.3], "900 K": [0.0071, 0.071, 0.71, 6.6]}}, "fermi_level_below_the_valence_band_top_eV": {"300 K": [-0.18, -0.12, -0.06, 0.0], "600 K": [-0.41, -0.29, -0.17, -0.05], "900 K": [-0.65, -0.47, -0.29, -0.11]}, "conductivity_mass_in_electron_masses": {"300 K": [4.1, 4.1, 4.1, 4.4], "600 K": [5.5, 5.5, 5.5, 5.8], "900 K": [7.0, 7.0, 7.0, 7.3]}, "seebeck_mass_in_electron_masses": {"300 K": [9.5, 9.5, 9.4, 8.7], "600 K": [6.5, 6.5, 6.5, 6.1], "900 K": [5.0, 5.0, 4.9, 4.6]}, "highest_power_factor_over_relaxation_time_1e10_W_per_m_K2_s": {"300 K": 23, "600 K": 25, "900 K": 23}, "doping_at_that_power_factor_per_cm3": {"300 K": 1e+21, "600 K": 1e+21, "900 K": 1e+21}, "seebeck_coefficient_at_that_power_factor_microvolt_per_K": {"300 K": 189, "600 K": 228, "900 K": 244}, "gap_of_these_bands_eV": 3.44}, "ground_state": {"method": "r²SCAN+rVV10", "program": "dft", "energy_above_hull_meV_per_atom": 9, "magnetic_order": "none"}, "notes_on_the_results": {"notes": ["The bands have a gap of 3.44 eV, against a gap of 3.47 eV without spin–orbit coupling.", "Within 0.3 eV of their top, the valence bands have maxima at a point near k = (0.19, 0, 0.5) (one valley), at a point near k = (0.39, 0.38, 0.5) (one valley, in one spin–orbit branch, 0.01 eV lower), at Γ (one valley, 0.03 eV lower), at A (one valley, 0.03 eV lower) and further off at other points. Here k is in the reciprocal axes of the conventional cell. Valleys with a barrier of under 15 meV between them count as one. Where the coupling parts the spins, a valley that is named for a point may lie beside it. Where two bands cross, the interpolation can make the crossing look like a valley.", "The sums count the calculated bands' states within 1.2 eV of the band edges, with BoltzTraP2's limit on the Fermi function's argument (fd._FD_XMAX) set to 60. For the second set, our script finds the mean squared velocity at each energy in bins of 0.005 meV, on up to eight randomly shifted k-meshes.", "BoltzTraP2 interpolated the bands from 317 k-points that symmetry leaves distinct, and misses further points near the edges by about 2 meV. The crystal's lattice planes lie up to 9.0 Å apart, so each k-point near a band edge was put on a line of 12 across the zone, at right angles to those planes. As a check, the sums were repeated with lines of half as many, and with a Fourier series that is smoother from one line to the next, each time with other random shifts. That changes the given tables of Seebeck coefficients and conductivities by 2% or less, with a coefficient's size taken as at least 86 μV/K and at most 500.", "The highest power factor is sought among the dopings of 10¹⁷ to 10²¹ per cm³ that give the coefficient the carriers' own sign, and leave the Fermi level within 0.5 eV of the gap. At 300, 600 and 900 K it is still rising at one of those limits."]}, "run_times": {"this_property": ["r²SCAN single point, 2 runs (18 atoms): 18 s (36 k-points) and 24 s (150 k-points) on 4 vCPUs (AMD EPYC).", "r²SCAN single point with band energies, 3 runs (18 atoms, 36 k-points): from 20 s (bands at 29 k-points) to 32 s (bands at 45 k-points) on 4 vCPUs (AMD EPYC), summing to 72 s.", "r²SCAN+SOC single point with band energies, 3 runs (18 atoms, 36 k-points): from 27 s (bands at 24 k-points) to 55 s (bands at 125 k-points) on 16 vCPUs, summing to 2.2 min.", "r²SCAN+SOC single point with band energies (18 atoms, 36 k-points, bands at 164 k-points): 2.1 min on 16 vCPUs (Intel Xeon).", "BoltzTraP2, band interpolation and Boltzmann transport, 3 runs (18 atoms, 36 bands): from 49 s to 63 s (both of those: 317 irreducible k-points) on 4 vCPUs (Intel Xeon), summing to 2.9 min.", "BoltzTraP2, band interpolation and search for valleys (18 atoms, 36 bands, 159 irreducible k-points): 3 s on 4 vCPUs (AMD EPYC).", "Together these used 89 vCPU-minutes."]}}